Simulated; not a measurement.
{"formula": "TmNi2P2", "space_group": "I4/mmm", "property": "vacancy", "of": {"defect": "Tm vacancy", "charge": 0}, "method": {"name": "r²SCAN supercell, relaxed in a fixed cell", "program": "our DFT code", "known_error": "In 25 pure metals the vacancy's energy was 0.3 eV from the measured one on average and up to 1.1 eV off; no alloy or metallic compound was checked, and of magnetic compounds only two oxides, whose O vacancies were 0.3 and 0.9 eV too high."}, "notes": ["It is in a supercell of 60 atoms that repeats every 9.3 Å.", "The 4f electrons of Tm are held in the core, so their moments are left out, and their number can't change beside a vacancy.", "In the compound the chemical potential of Tm is at most its element's, and wherever it is lower, the vacancy costs less by as much.", "The remaining notes are on the crystal's structure and ground state.", "Tm is calculated as trivalent, with its 4f electrons held in the core, so their moment and levels are left out. Its PAW file is pslibrary's, regenerated with an added f projector that was set by agreement with VASP."], "structure": {"cell": {"a": 3.828, "c": 9.248}, "sites": [["Tm", "2a", 0, 0, 0], ["Ni", "4d", 0, 0.5, 0.25], ["P", "4e", 0, 0, 0.3773]], "relaxed_in": "r²SCAN", "starting_structure": "a calculated one from the Materials Project"}, "values": {"formation_energy_with_its_atom_put_in_its_element_eV": 3.7, "the_same_with_no_atom_moved_eV": 3.76, "element_as": "hcp Tm (space group P6_3/mmc; taken without spin, though weak 5d moments would lower that metal by about 25 meV per atom in r²SCAN with 4f frozen)", "change_of_net_moment_without_4f_moments_muB": 0.0}, "ground_state": {"method": "r²SCAN", "program": "our DFT code", "energy_above_hull_meV_per_atom": 0, "magnetic_order_without_4f_moments": "none"}, "notes_on_the_results": {"notes": ["Relaxing moves the nearest atoms: 10 P by 0.03 Å inwards on average; 8 Ni by 0.01 Å outwards.", "A learned potential (PET-OMat) gave DFT its first guess, and found no other low minimum by pushing the atoms around this vacancy."]}, "run_times": {"this_property": ["The learned potential PET-OMat, relaxations of a supercell with a vacancy (59 atoms, 1 defect position): 30 s on 16 vCPUs (AMD EPYC).", "Our DFT code, r²SCAN relaxation in a fixed cell, 2 runs (3×3×3 k-mesh, 4 steps): 45 s (60 atoms) and 46 s (59 atoms) on 16 vCPUs (AMD EPYC).", "Our DFT code, r²SCAN single point, 4 runs (59 atoms): from 31 s (3×3×3 k-mesh) to 3.3 min (180 k-points) on 16 vCPUs (AMD EPYC), summing to 6.1 min.", "Our DFT code, r²SCAN single point, 2 runs (5 atoms): 12 s (324 k-points) and 57 s (2,160 k-points) on 4 vCPUs (AMD EPYC).", "Together these used 2.2 vCPU-hours.", "Its runs, timed or not, include those on the perfect crystal, but not any shared ones behind its element's energy."]}}